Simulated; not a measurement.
{"formula": "Ba3Ir2Sn4", "space_group": "C2/m", "property": "optical response and colour of a metal", "method": {"name": "r²SCAN", "program": "dft", "known_error": "In our tests on 21 metals, its reflectance near 633 nm missed the measured one by 4 percentage points in the median, but by 19 to 28 in copper, TiN and AuAl₂, and in an earlier test by 38 in VN."}, "notes": ["The spectrum is that of independent particles, without local fields or spin–orbit coupling. The free electrons' damping isn't calculated, but taken as 0.1 eV. The transitions between bands are smeared by 0.1 eV, and their lifetimes, which would smooth peaks and dips, are left out.", "A reflectance is a flat surface's at normal incidence, and the colour is that of its mirror reflection in daylight. They and ε are means over polarisations. The film is free-standing and has that mean ε, and the sunlight is AM1.5G. The sphere is far smaller than the wavelength, and a value for a range is a mean over photon energy.", "The lowest plasmon is taken as the first energy at which ε₁ rises through zero with an ε₂ under 2, or under 5 if that zero is sharp. The strongest peak of energy loss can lie far higher. Over 8 eV ε₁ often grazes zero, so the plasmon can be many eV wide, and another zero could have counted. Its energy hasn't been tested against measurement."], "structure": {"cell": {"a": 12.879, "b": 4.735, "c": 9.12, "beta": 102.38}, "sites": [["Ba", "2a", 0, 0, 0], ["Ba", "4i", 0.3969, 0, 0.3103], ["Ir", "4i", 0.2834, 0, 0.6255], ["Sn", "4i", 0.1275, 0, 0.3869], ["Sn", "4i", 0.2876, 0, 0.9168]], "relaxed_in": "r²SCAN", "starting_structure": "a calculated one from the Alexandria database"}, "values": {"unscreened_plasma_energy_of_free_electrons_eV": 2.42, "least_unscreened_plasma_energy_over_polarisations_eV": 1.72, "polarisation_of_plasmon_and_onset": "in the direction in which the crystal conducts best", "lowest_plasmon_eV": 11.04, "interband_onset_eV": null, "reflectance_percent": {"450 nm": 41, "550 nm": 42, "633 nm": 41, "650 nm": 42}, "permittivity_at_633_nm": {"ε1": 3.5, "ε2": 13}, "interband_ε2": {"0.5 eV": 27, "0.75 eV": 22, "1 eV": 19, "1.25 eV": 17, "1.5 eV": 17, "2 eV": 13, "3 eV": 10, "5 eV": 7.4}, "colour_CIELAB": {"L*": 71, "a*": -2, "b*": 1, "C*": 2}, "sunlight_absorbed_by_an_opaque_piece_percent": 54, "daylight_through_a_10_nm_film_percent": 34, "width_of_hyperbolic_range_eV": 0.0, "absorption_of_a_small_sphere_in_water_um2_per_um3": {"400 to 700 nm": 17, "700 to 1350 nm": 6.8}, "mean_interband_ε2_from_800_to_2500_nm": 20}, "ground_state": {"method": "r²SCAN", "program": "dft", "energy_above_hull_meV_per_atom": 56, "magnetic_order": "none"}, "notes_on_the_results": {"notes": ["The free electrons' plasma energy is 2.42 eV (2.9 along b, 2.5 at 34° from a and 1.7 at 47° from c). The plasmon is given for light polarised in the direction in which the crystal conducts best. That polarisation's ε₁ first rises through zero at 0.87 eV, but with an ε₂ of 25 that is too damped to count as a plasmon. The lowest zero that is sharp, or has little loss, is the plasmon at 11.04 eV.", "For light polarised in the direction in which the crystal conducts best, the ε₂ of the transitions between bands is already over 1 at 0.3 eV, the lowest energy that is looked at, so no onset is given. A clear window, in which it stays under 1 just above the plasmon, is looked for only where the plasmon lies under 5 eV.", "At 633 nm, by axis, ε is 0.46 + 14i at 10° from c, 3.6 + 17i along b and 6.4 + 7.6i at 23° from a. Depending on the polarisation, the reflectance runs from 29 to 48%, a contrast of 19 points.", "The absorption of a small sphere of it in water has no strong, clear peak between 0.5 and 5 eV, but rises to 65 μm² per μm³ by 5 eV. The sphere's plasmon needs ε₁ near −3.5 and a small ε₂.", "From 3.54 eV to 5.04 eV, ε₁ is negative for one polarisation and positive for another, and that is the widest of several such stretches. But to count as hyperbolic it has to be larger in size than ε₂ in both, and no such range is 0.05 eV wide. Within that stretch it comes nearest at 4.55 eV, where ε is −1.8 + 8.8i along c and 2.1 + 10i perpendicular to the bc plane."]}, "run_times": {"this_property": ["r²SCAN single point with independent-particle optics (9 atoms, 225 k-points, 160 bands, k·p interpolation between the k-points): 3.2 min on 4 vCPUs (AMD EPYC)."]}}